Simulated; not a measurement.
{"formula": "KYCuBr6", "space_group": "C2", "property": "Bader charges", "method": {"name": "r²SCAN+U+rVV10 (U = 3 eV on Cu), with Bader's analysis of the density", "program": "our DFT code", "known_error": "In our tests on over 100 crystals, our DFT code's and VASP's mean charges of an element differed by 0.01 e in the median, and by about 0.3 e at most, in perchlorates, where our DFT code's match a calculation with all the electrons."}, "notes": ["Sites are numbered by element in the order of the structure's list, and are given only where an element's atoms differ by 0.05 e or more.", "A Bader charge is not an oxidation state: in a salt it's usually smaller, and in an alloy it also counts how the atoms share the space.", "Our own script averages the atoms' charges, and gives any maximum of the density on a bond between two like atoms of a non-metal or metalloid to those atoms.", "The remaining notes are on the crystal's structure and ground state.", "In our tests on five chlorides and bromides, the gap in r²SCAN with a U was up to 1.5 eV too narrow.", "r²SCAN+U+rVV10 can choose the wrong magnetic order, or give one to a crystal that really has none."], "values": {"mean_charges_e": {"K": 0.86, "Y": 2.09, "Cu": 0.85, "Br": -0.63}, "charges_of_unlike_sites_e": {"Br1": -0.59, "Br2": -0.6, "Br3": -0.71}, "mean_basin_volumes_Å3": {"K": 22.2, "Y": 14.8, "Cu": 12.4, "Br": 39.7}}, "structure": {"cell": {"a": 7.332, "b": 11.415, "c": 7.026, "beta": 95.85}, "sites": [["K", "2a", 0, 0, 0], ["Y", "2b", 0, 0.6611, 0.5], ["Cu", "2b", 0, 0.3122, 0.5], ["Br", "4c", 0.1215, 0.464, 0.7242], ["Br", "4c", 0.1779, 0.1626, 0.69], ["Br", "4c", 0.1928, 0.7975, 0.7643]], "relaxed_in": "r²SCAN+U+rVV10 (U = 3 eV on Cu)", "starting_structure": "a calculated one from the Alexandria database"}, "ground_state": {"method": "r²SCAN+U+rVV10", "program": "our DFT code", "energy_above_hull_meV_per_atom": 56, "magnetic_order": "antiferromagnetic"}, "run_times": {"this_property": ["Our DFT code, r²SCAN+U+rVV10 single point with Bader charges (18 atoms, 64 k-points, spin-polarised): 98 s on 16 vCPUs (Intel Xeon)."]}}